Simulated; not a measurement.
{"formula": "BaNd2MnS5", "space_group": "I4/mcm", "property": "magnetic ground state among collinear orders", "method": {"name": "r²SCAN", "program": "our DFT code", "known_error": "On insulators without a U in our tests, it told rightly whether a magnet has a net moment or is an antiferromagnet in 124 of 135, missed measured ordered moments by 0.4 μB on average, and gave an order to 9 of 22 that really have none. Its competing phases and elements may have used one too. Put on one zero, their energies agreed within 0.13 meV per atom in nine of ten, but about one magnetic run in fifty ended in another state."}, "notes": ["The moments are spins alone, and a site's is that within a sphere whose radius is about 0.4 of its atom's shortest bond.", "A label such as S2 counts that element's sites, in the structure's order.", "Nd is calculated as trivalent, with its 4f electrons held in the core, so their moment and levels are left out. Its PAW file is pslibrary's, regenerated with an added f projector that was set by agreement with VASP."], "caution": "Some of these results are doubtful; see the notes after them.", "structure": {"cell": {"a": 7.911, "c": 13.772}, "sites": [["Ba", "4a", 0, 0, 0.25], ["Nd", "8h", 0.1618, 0.6618, 0], ["Mn", "4b", 0, 0.5, 0.25], ["S", "4c", 0, 0, 0], ["S", "16l", 0.1509, 0.6509, 0.3668]], "relaxed_in": "r²SCAN", "starting_structure": "a measured one from the Crystallography Open Database"}, "values": {"magnetic_order_without_4f_moments": "antiferromagnetic", "kind_of_order_is_decided_in_this_method": true, "net_moment_without_4f_moments_μB_per_formula_unit": 0.0, "site_moments_without_4f_moments_μB": {"Mn": [3.99, -3.99], "S2": [0.04, -0.04]}, "list_of_orders": [{"order": "the ground state's order (spins opposed in all of the Mn–Mn pairs at 5.59 Å and all at 6.89 Å)", "energy_meV_per_magnetic_atom": -30}, {"order": "spins opposed in half of the Mn–Mn pairs at 5.59 Å and all at 6.89 Å", "energy_meV_per_magnetic_atom": -22}, {"order": "spins opposed in none of the Mn–Mn pairs at 5.59 Å and all at 6.89 Å", "energy_meV_per_magnetic_atom": -17.3}, {"order": "spins opposed in half of the Mn–Mn pairs at 5.59 Å and half at 6.89 Å", "energy_meV_per_magnetic_atom": -15.6}, {"order": "parallel spins", "energy_meV_per_magnetic_atom": 0}]}, "ground_state": {"method": "r²SCAN", "program": "our DFT code", "energy_above_hull_meV_per_atom": 8}, "notes_on_the_results": {"notes": ["By their coarse meshes of k-points, the list's energies can be several meV off.", "Spins are opposed in all of the Mn–Mn pairs at 5.59 Å and in all at 6.89 Å. The spins form alternating (101) layers, 3.4 Å apart.", "This is the lowest state found from seven collinear starts. The list's distances and energies, per Mn, are from rougher runs with fewer k-points, on the structure relaxed from parallel spins. With the full k-points, and relaxed only where that promised a gain, this state lies 30 meV per Mn below parallel spins. Relaxing this order promised next to no gain, so its structure is the one to which the parallel start relaxed. The list leaves out further states, from −13.0 up.", "Without a U, the gap in r²SCAN of a compound with moments on an open d shell can be several times too narrow."]}}